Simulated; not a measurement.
{"fragment": "BCl2", "formula": "BCl2", "covered_by": "B*, 26 in the cell, or 23.2 a nm²", "face": "Mo(110)", "about": "Part of a network of reactions for the thermal atomic layer deposition of Mo on itself. The slab was cut from the crystal at rev-vdW-DF2's lattice (a = 3.149 Å), and is 6.7 Å thick, with its lowest 50% of atoms held. In rev-vdW-DF2's tests of this slab with Cl, CO and an adatom, a finer k-mesh than the energies' moved an energy of adsorption by up to 0.03 eV (1.5%), a wider cell (where the site was the same) by 0.02 eV (0.8%), and more held layers by 0.02 eV (0.9%), where the percentages are of those energies' mean size. ", "method": "Plane-wave PAW DFT in our DFT code. rev-vdW-DF2 made the structures and vibrations, from starts that learned potentials proposed, and r²SCAN+rVV10, optB88-vdW and RPBE are single points on those structures. optB88-vdW is close kin to rev-vdW-DF2, so their agreement shows little. RPBE has no dispersion, so it binds large fragments too weakly, to the slab and to each other. A star marks what is adsorbed. Energies are electronic, with no zero-point energy unless they say so. PET-MAD ran with D3 dispersion. The slab is Mo64, with its lowest 32 atoms held, in a cell of 1.12 nm² by 25 Å, with a dipole correction. Its k-mesh is 2×2 shifted for structures and 3×3 for energies, which are extrapolated from a Gaussian smearing of 0.2 eV. Each energy had a search for lower electronic states. rev-vdW-DF2's also tested for a magnet, and the other methods have spin only where it found one. In a bond or a structure the slab's atoms are marked (s) and the layer's (l), and z is from the slab's highest atom under the layer alone. Atoms count as bonded within 1.22 times the sum of their covalent radii plus 0.1 Å, and hollows of different stacking aren't told apart. Wavenumbers are with the slab held still, so by the reduced mass the stretch of a bond to one of its atoms is too low, by up to about half where that atom is much the lighter. The layer is held still too, so the stretch of a heavy atom's bond to one of its light atoms can be several times too low. The layer serves as the surface. Its atoms stay near their places in the lowest arrangement found in which all touch the slab, and none of the slab's moves by over about 1.8 Å. Each energy is taken against that layer alone. Whatever the equation names is added to the whole layer. Whether such a layer would form, or last at a process's temperature, isn't tested here.", "the_layer_alone_in_rev-vdW-DF2": {"copies_by_their_bonds": {"B to 3 Mo": 22, "B to 4 Mo": 4}, "contacts_of_bonding_length_between_copies": {"B–B": 40}}, "known_errors": ["Against 9 binding energies of H, O and small molecules on Ru, Rh and Ir, derived from measurements, the mean absolute error was 0.33 eV (29% of the mean size) in rev-vdW-DF2, 0.49 (43%) in r²SCAN+rVV10, 0.33 (29%) in optB88-vdW and 0.29 (25%) in RPBE. In rev-vdW-DF2, all of them were too strong. RPBE's error is mostly that of NH₃ and two alkanes, which it binds too weakly or not at all. In rev-vdW-DF2, 7 differences between them of over 0.2 eV (0.61 on average) were 25% off, and 100% had the right sign. So rev-vdW-DF2 missed our pass mark (0.2 eV and 25%, with differences under 50% off and 85% right in sign). Trends between faces are barely tested. No measured case had a halogen, a precursor or a large ligand, or was on Mo or a compound.", "That check is of clean faces. Among spectators only two values were checked, water's binding among O on Ru and CO's barrier to burning among O on Rh (with 0.44 of a layer, against the measured 0.5), and the mean absolute error was 0.18 eV (20% of the mean size) in rev-vdW-DF2, 0.33 (37%) in r²SCAN+rVV10, 0.18 (21%) in optB88-vdW and 0.27 (30%) in RPBE. These are too few for a pass.", "A lower arrangement may exist. A fragment that is no step's reactant has seldom had such a start.", "Of 161 random states and tops on covered faces, a search twice as long from another seed found one lower by over 0.1 eV for 29 (18%), by 1.12 eV at most, and only a higher one for 25. It found one for 1 of the 2 that had none.", "In 14 random cases with no spin in the narrower cells, VASP's r²SCAN+rVV10 gave the saddles' heights over their two ends within 0.008 eV of this program's on average (1.0% of their mean size), and 0.04 eV at worst."], "search": "The learned potential PET-MAD relaxed 112 starts, and then 64 changes to the lowest. Another learned potential relaxed the lowest again, with more starts. DFT relaxed 5 of the proposed structures.", "reaction": "2 HCl(g) + BH3(g) → BCl2* + 2.5 H2(g)", "its_energy_eV": {"covered": {"rev-vdW-DF2": -2.86, "r²SCAN+rVV10": -2.86, "optB88-vdW": -2.85, "RPBE": -1.93, "range": "0.93 eV, 35% of their mean size (0.01 eV without RPBE)", "signs": "agree"}, "clean": {"rev-vdW-DF2": -3.41, "r²SCAN+rVV10": -3.57, "optB88-vdW": -3.32, "RPBE": -2.33}}, "rise_from_the_clean_face_eV": {"rev-vdW-DF2": 0.55, "r²SCAN+rVV10": 0.7, "optB88-vdW": 0.47, "RPBE": 0.4, "range": "0.30 eV, 57% of their mean size (0.23 eV without RPBE)", "signs": "agree"}, "in_rev-vdW-DF2": {"bonded": "B to 1 B", "bonded_on_the_clean_face": "Cl to 2 Mo; B to 3 Mo; Cl to 1 Mo", "bonds_to_the_slab_Å": {"B2–B(l)": [1.73]}, "own_bonds_Å": {"Cl1–B2": 1.76, "B2–Cl3": 1.77}, "bader_charge_e": 0.01, "bader_charges_e": {"Cl1": -0.66, "B2": 1.31, "Cl3": -0.64}, "work_function_eV": {"the_layer_alone": 5.95, "with_it": 5.95}, "structure_Å": "Cl1 0.00 0.00 4.33; B2 1.08 -0.74 3.15; Cl3 2.43 -1.68 3.82; B(l) 1.10 -0.79 1.42"}, "doubts": ["Some of these results are doubtful; see the notes after them."], "notes_on_the_results": {"doubts": ["In rev-vdW-DF2 2 of 5 starts of BCl2* on the clean face didn't stay as they were. The lowest of those became BCl* + Cl*, 0.67 eV below the given state, which may be short-lived."]}, "run_times": ["a search for a fragment's layers with the learned potential PET-MAD (90 atoms): 1,291 s on 16 vCPUs (AMD EPYC).", "anneals by molecular dynamics, and relaxations with a learned potential, and not DFT (90 atoms): 108 s on one shared H100.", "relaxations with a learned potential, and not DFT, 2 runs (90 to 93 atoms): 1 to 16 s each on one shared H100.", "rev-vdW-DF2 relaxation of a slab in our DFT code, 9 runs (90 to 93 atoms): 45 to 159 s each on 16 vCPUs (AMD EPYC, Intel Xeon).", "rev-vdW-DF2 single point on a slab in our DFT code, with a search for lower electronic states, 5 runs (90 to 93 atoms): 34 to 458 s each on 16 vCPUs (AMD EPYC, Intel Xeon).", "a search for a fragment's poses with the learned potential PET-MAD (93 atoms): 365 s on 16 vCPUs (Intel Xeon).", "r²SCAN+rVV10 single point on a slab in our DFT code, with a search for lower electronic states, 2 runs (90 to 93 atoms): 268 to 372 s each on 16 vCPUs (Intel Xeon).", "optB88-vdW single point on a slab in our DFT code, with a search for lower electronic states, 2 runs (90 to 93 atoms): 79 to 210 s each on 16 vCPUs (Intel Xeon).", "RPBE single point on a slab in our DFT code, with a search for lower electronic states, 2 runs (90 to 93 atoms): 146 s each on 16 vCPUs (Intel Xeon).", "rev-vdW-DF2 force constants of an adsorbate by finite differences in our DFT code (93 atoms): 354 s on 16 vCPUs (AMD EPYC)."]}